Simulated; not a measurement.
{"material": "Si₀.₅₉₃₇₅Ge₀.₄₀₆₂₅/Si₀.₄₆₈₇₅Ge₀.₅₃₁₂₅ on Si₀.₇₈₁₂₅Ge₀.₂₁₈₇₅(001)", "family": "junctions of silicon, germanium and tin", "design": {"substrate": "Si0.78125Ge0.21875", "face": "001", "first": "Si0.59375Ge0.40625", "second": "Si0.46875Ge0.53125"}, "junction": "Si₀.₅₉₃₇₅Ge₀.₄₀₆₂₅/Si₀.₄₆₈₇₅Ge₀.₅₃₁₂₅ on Si₀.₇₈₁₂₅Ge₀.₂₁₈₇₅(001)", "substrate": "Si0.78125Ge0.21875", "face": "001", "method": "VASP. Each layer is strained to the substrate's lattice and relaxed in r²SCAN+rVV10. Its band edges are HSE06's, plus the shift that spin–orbit coupling gives the valence edge in r²SCAN. A superlattice of the two, relaxed in r²SCAN, lines them up. An alloy's conduction edge is the centre of its lowest unfolded valley. Its valence edge comes from the centre of its cell's three top levels, split again by the standard three-band formula, with its parents' calculated splitting under this strain and the cell's own strength of spin–orbit coupling.", "check_against_measurements": {"summary": "Against 19 measured junctions on (001), the barrier for holes missed by 0.10 eV on average, which passed narrowly. Most were measured by only one laboratory each, 17 have pure silicon as one side, and only three differ in tin, by up to 10%. The four barriers for electrons all join silicon to alloys with at most 35% germanium, so those in germanium-rich or tin alloys are unchecked, as are junctions of germanium with its tin alloys, the (110) face and the gaps.", "properties": {"barrier for holes": {"bar": "met", "least_change_taken_as_resolved": "0.2 eV"}, "barrier for electrons": {"bar": "missed, with only four measured junctions against the six needed, though those were 0.05 eV off on average", "least_change_taken_as_resolved": "0.2 eV"}}}, "limits": "The atoms are at rest and the interfaces abrupt. Each layer is taken as coherent and uniform, whether or not it could be grown so. This method's gaps are mostly too small, by up to about 0.3 eV in cubic III–V compounds, 0.5 in cubic II–VI ones and 0.9 in ZnO, so it can close a narrow gap that is really open. Against the centre of the top levels in cells of 256 atoms, in r²SCAN without spin–orbit coupling, an alloy's valence edge was mostly within 0.04 eV, but up to 0.12 too low in alloys of very unlike anions, whose highest, partly localised level lay up to 0.18 above it. The small cell also mixes the valleys, so the conduction edge can lie 0.3 eV above the cell's lowest level, and is then uncertain by about 0.1.", "definition": "A barrier is the step in energy that a carrier meets in passing from the first layer into the second, as the mean of the superlattice's two interfaces. For electrons it is the second layer's conduction edge less the first's, and for holes the first layer's valence edge less the second's.", "barriers_eV": {"HSE06": {"electrons": 0.051, "holes": -0.115}, "HSE06 with spin–orbit coupling": {"electrons": 0.051, "holes": -0.124}}, "alignment_as_calculated": "of type II, with electrons in the first layer and holes in the second, whose edges lie 0.81 eV apart, though its smaller barrier is near enough to zero for the method's error to change the type", "first_layer": {"material": "Si0.59375Ge0.40625", "cell": "one special quasirandom structure of 32 atoms", "unstrained_a_by_Vegards_law_A": 5.521, "mean_strain_in_plane_percent": -0.74, "strain_along_growth_axis_percent": 0.29, "mean_tensile_stress_in_plane_GPa": -1.0, "mean_bond_lengths_A": {"Ge–Ge": 2.424, "Si–Ge": 2.389, "Si–Si": 2.351}, "band_gap_eV": {"HSE06": 0.991, "HSE06 with spin–orbit coupling": 0.939}, "HSE06_valleys_above_conduction_edge_eV": {"Δ": [0.0, 0.0, 0.07], "X": [0.12, 0.12, 0.16], "L": [0.63, 0.61, 0.63, 0.61], "Γ": [1.86]}, "splitting_of_top_two_valence_bands_from_its_parents_under_this_strain_eV": 0.053, "small_cells_own_highest_level_above_the_valence_edge_eV": 0.004, "structure_before_relaxing": {"cell_A": [[7.75, 0.0, 0.0], [0.0, 7.75, 0.0], [0.0, 0.0, 11.12]], "symbols": ["Ge", "Si", "Si", "Si", "Ge", "Ge", "Si", "Si", "Ge", "Si", "Si", "Si", "Si", "Si", "Si", "Ge", "Ge", "Si", "Ge", "Si", "Si", "Ge", "Ge", "Ge", "Si", "Si", "Si", "Ge", "Si", "Ge", "Ge", "Si"], "positions_A": [[0.0, 0.0, 0.695], [1.937, 0.0, 2.085], [1.937, 1.937, 3.475], [0.0, 1.937, 4.865], [0.0, 0.0, 6.255], [1.937, 0.0, 7.645], [1.937, 1.937, 9.035], [0.0, 1.937, 10.425], [0.0, 3.875, 0.695], [1.937, 3.875, 2.085], [1.937, 5.812, 3.475], [0.0, 5.812, 4.865], [0.0, 3.875, 6.255], [1.937, 3.875, 7.645], [1.937, 5.812, 9.035], [0.0, 5.812, 10.425], [3.875, 0.0, 0.695], [5.812, 0.0, 2.085], [5.812, 1.937, 3.475], [3.875, 1.937, 4.865], [3.875, 0.0, 6.255], [5.812, 0.0, 7.645], [5.812, 1.937, 9.035], [3.875, 1.937, 10.425], [3.875, 3.875, 0.695], [5.812, 3.875, 2.085], [5.812, 5.812, 3.475], [3.875, 5.812, 4.865], [3.875, 3.875, 6.255], [5.812, 3.875, 7.645], [5.812, 5.812, 9.035], [3.875, 5.812, 10.425]]}, "structure_after_relaxing": {"cell_A": [[7.75, 0.0, 0.0], [0.0, 7.75, 0.0], [0.0, 0.0, 11.074]], "symbols": ["Ge", "Si", "Si", "Si", "Ge", "Ge", "Si", "Si", "Ge", "Si", "Si", "Si", "Si", "Si", "Si", "Ge", "Ge", "Si", "Ge", "Si", "Si", "Ge", "Ge", "Ge", "Si", "Si", "Si", "Ge", "Si", "Ge", "Ge", "Si"], "positions_A": [[0.014, 0.026, 0.718], [1.934, 0.003, 2.132], [1.948, 1.945, 3.466], [0.032, 1.968, 4.828], [0.013, -0.008, 6.175], [1.963, -0.0, 7.632], [1.918, 1.969, 8.993], [0.03, 1.943, 10.379], [0.01, 3.85, 0.724], [1.961, 3.873, 2.107], [1.917, 5.806, 3.445], [0.009, 5.78, 4.807], [0.037, 3.881, 6.196], [1.935, 3.874, 7.603], [1.969, 5.78, 8.987], [0.032, 5.809, 10.37], [3.861, -0.03, 0.725], [5.817, -0.02, 2.102], [5.802, 1.948, 3.472], [3.842, 1.942, 4.855], [3.86, 0.025, 6.199], [5.786, 0.004, 7.58], [5.835, 1.946, 9.014], [3.845, 1.97, 10.406], [3.864, 3.903, 0.73], [5.789, 3.896, 2.077], [5.833, 5.802, 3.45], [3.867, 5.81, 4.834], [3.84, 3.851, 6.218], [5.816, 3.87, 7.551], [5.778, 5.803, 9.006], [3.841, 5.78, 10.399]]}}, "second_layer": {"material": "Si0.46875Ge0.53125", "cell": "one special quasirandom structure of 32 atoms", "unstrained_a_by_Vegards_law_A": 5.548, "mean_strain_in_plane_percent": -1.23, "strain_along_growth_axis_percent": 0.68, "mean_tensile_stress_in_plane_GPa": -1.8, "mean_bond_lengths_A": {"Ge–Ge": 2.427, "Si–Ge": 2.384, "Si–Si": 2.349}, "band_gap_eV": {"HSE06": 0.927, "HSE06 with spin–orbit coupling": 0.866}, "HSE06_valleys_above_conduction_edge_eV": {"Δ": [0.0, 0.0, 0.15], "X": [0.13, 0.12, 0.26], "L": [0.49, 0.5, 0.5, 0.51], "Γ": [1.59]}, "splitting_of_top_two_valence_bands_from_its_parents_under_this_strain_eV": 0.077, "small_cells_own_highest_level_above_the_valence_edge_eV": 0.002, "structure_before_relaxing": {"cell_A": [[7.75, 0.0, 0.0], [0.0, 7.75, 0.0], [0.0, 0.0, 11.225]], "symbols": ["Ge", "Ge", "Ge", "Ge", "Si", "Si", "Si", "Ge", "Ge", "Si", "Ge", "Ge", "Si", "Ge", "Ge", "Ge", "Ge", "Si", "Si", "Si", "Si", "Ge", "Si", "Si", "Ge", "Ge", "Ge", "Si", "Si", "Si", "Ge", "Si"], "positions_A": [[0.0, 0.0, 0.702], [1.937, 0.0, 2.105], [1.937, 1.937, 3.508], [0.0, 1.937, 4.911], [0.0, 0.0, 6.314], [1.937, 0.0, 7.717], [1.937, 1.937, 9.121], [0.0, 1.937, 10.524], [0.0, 3.875, 0.702], [1.937, 3.875, 2.105], [1.937, 5.812, 3.508], [0.0, 5.812, 4.911], [0.0, 3.875, 6.314], [1.937, 3.875, 7.717], [1.937, 5.812, 9.121], [0.0, 5.812, 10.524], [3.875, 0.0, 0.702], [5.812, 0.0, 2.105], [5.812, 1.937, 3.508], [3.875, 1.937, 4.911], [3.875, 0.0, 6.314], [5.812, 0.0, 7.717], [5.812, 1.937, 9.121], [3.875, 1.937, 10.524], [3.875, 3.875, 0.702], [5.812, 3.875, 2.105], [5.812, 5.812, 3.508], [3.875, 5.812, 4.911], [3.875, 3.875, 6.314], [5.812, 3.875, 7.717], [5.812, 5.812, 9.121], [3.875, 5.812, 10.524]]}, "structure_after_relaxing": {"cell_A": [[7.75, 0.0, 0.0], [0.0, 7.75, 0.0], [0.0, 0.0, 11.171]], "symbols": ["Ge", "Ge", "Ge", "Ge", "Si", "Si", "Si", "Ge", "Ge", "Si", "Ge", "Ge", "Si", "Ge", "Ge", "Ge", "Ge", "Si", "Si", "Si", "Si", "Ge", "Si", "Si", "Ge", "Ge", "Ge", "Si", "Si", "Si", "Ge", "Si"], "positions_A": [[-0.036, 0.014, 0.722], [1.953, 0.004, 2.099], [1.968, 1.967, 3.512], [-0.027, 1.936, 4.907], [0.025, 0.012, 6.316], [1.954, 0.03, 7.654], [1.967, 1.91, 9.055], [0.0, 1.938, 10.418], [0.026, 3.862, 0.722], [1.955, 3.87, 2.1], [1.968, 5.781, 3.514], [0.0, 5.812, 4.944], [-0.031, 3.862, 6.316], [1.952, 3.844, 7.654], [1.969, 5.843, 9.055], [-0.004, 5.813, 10.47], [3.91, 0.012, 0.663], [5.794, 0.029, 2.121], [5.782, 1.909, 3.513], [3.899, 1.936, 4.907], [3.852, 0.011, 6.263], [5.799, 0.026, 7.66], [5.783, 1.965, 9.055], [3.875, 1.938, 10.42], [3.849, 3.864, 0.663], [5.795, 3.846, 2.122], [5.782, 5.843, 3.514], [3.876, 5.812, 4.939], [3.907, 3.863, 6.263], [5.797, 3.848, 7.66], [5.782, 5.782, 9.055], [3.879, 5.813, 10.468]]}}, "superlattice_before_relaxing": {"cell_A": [[7.75, 0.0, 0.0], [0.0, 7.75, 0.0], [0.0, 0.0, 33.368]], "symbols": ["Ge", "Si", "Si", "Si", "Ge", "Ge", "Si", "Si", "Ge", "Si", "Si", "Si", "Si", "Si", "Si", "Ge", "Ge", "Si", "Ge", "Si", "Si", "Ge", "Ge", "Ge", "Si", "Si", "Si", "Ge", "Si", "Ge", "Ge", "Si", "Ge", "Si", "Si", "Si", "Ge", "Si", "Si", "Si", "Ge", "Si", "Ge", "Si", "Si", "Si", "Si", "Ge", "Ge", "Ge", "Ge", "Ge", "Si", "Si", "Si", "Ge", "Ge", "Si", "Ge", "Ge", "Si", "Ge", "Ge", "Ge", "Ge", "Si", "Si", "Si", "Si", "Ge", "Si", "Si", "Ge", "Ge", "Ge", "Si", "Si", "Si", "Ge", "Si", "Ge", "Ge", "Ge", "Ge", "Ge", "Si", "Ge", "Ge", "Ge", "Si", "Si", "Si", "Ge", "Ge", "Ge", "Si"], "positions_A": [[0.014, 0.026, 0.718], [1.934, 0.003, 2.132], [1.948, 1.945, 3.466], [0.032, 1.968, 4.828], [0.013, 7.742, 6.175], [1.963, 7.75, 7.632], [1.918, 1.969, 8.993], [0.03, 1.943, 10.379], [0.01, 3.85, 0.724], [1.961, 3.873, 2.107], [1.917, 5.806, 3.445], [0.009, 5.78, 4.807], [0.037, 3.881, 6.196], [1.935, 3.874, 7.603], [1.969, 5.78, 8.987], [0.032, 5.809, 10.37], [3.861, 7.72, 0.725], [5.817, 7.73, 2.102], [5.802, 1.948, 3.472], [3.842, 1.942, 4.855], [3.86, 0.025, 6.199], [5.786, 0.004, 7.58], [5.835, 1.946, 9.014], [3.845, 1.97, 10.406], [3.864, 3.903, 0.73], [5.789, 3.896, 2.077], [5.833, 5.802, 3.45], [3.867, 5.81, 4.834], [3.84, 3.851, 6.218], [5.816, 3.87, 7.551], [5.778, 5.803, 9.006], [3.841, 5.78, 10.399], [0.014, 0.026, 11.792], [1.934, 0.003, 13.205], [1.948, 1.945, 14.54], [0.032, 1.968, 15.902], [0.01, 3.85, 11.798], [1.961, 3.873, 13.181], [1.917, 5.806, 14.519], [0.009, 5.78, 15.88], [3.861, 7.72, 11.799], [5.817, 7.73, 13.175], [5.802, 1.948, 14.546], [3.842, 1.942, 15.928], [3.864, 3.903, 11.804], [5.789, 3.896, 13.151], [5.833, 5.802, 14.524], [3.867, 5.81, 15.907], [7.714, 0.014, 17.332], [1.953, 0.004, 18.709], [1.968, 1.967, 20.123], [7.723, 1.936, 21.517], [0.025, 0.012, 22.927], [1.954, 0.03, 24.265], [1.967, 1.91, 25.665], [0.0, 1.938, 27.028], [0.026, 3.862, 17.333], [1.955, 3.87, 18.71], [1.968, 5.781, 20.124], [0.0, 5.812, 21.554], [7.719, 3.862, 22.926], [1.952, 3.844, 24.264], [1.969, 5.843, 25.665], [7.746, 5.813, 27.081], [3.91, 0.012, 17.273], [5.794, 0.029, 18.732], [5.782, 1.909, 20.123], [3.899, 1.936, 21.518], [3.852, 0.011, 22.874], [5.799, 0.026, 24.27], [5.783, 1.965, 25.665], [3.875, 1.938, 27.031], [3.849, 3.864, 17.273], [5.795, 3.846, 18.733], [5.782, 5.843, 20.124], [3.876, 5.812, 21.55], [3.907, 3.863, 22.873], [5.797, 3.848, 24.27], [5.782, 5.782, 25.665], [3.879, 5.813, 27.078], [7.714, 0.014, 28.504], [1.953, 0.004, 29.881], [1.968, 1.967, 31.294], [7.723, 1.936, 32.689], [0.026, 3.862, 28.504], [1.955, 3.87, 29.881], [1.968, 5.781, 31.296], [0.0, 5.812, 32.726], [3.91, 0.012, 28.444], [5.794, 0.029, 29.903], [5.782, 1.909, 31.295], [3.899, 1.936, 32.689], [3.849, 3.864, 28.445], [5.795, 3.846, 29.904], [5.782, 5.843, 31.296], [3.876, 5.812, 32.721]]}, "superlattice_after_relaxing": {"cell_A": [[7.75, 0.0, 0.0], [0.0, 7.75, 0.0], [0.0, 0.0, 33.368]], "symbols": ["Ge", "Si", "Si", "Si", "Ge", "Ge", "Si", "Si", "Ge", "Si", "Si", "Si", "Si", "Si", "Si", "Ge", "Ge", "Si", "Ge", "Si", "Si", "Ge", "Ge", "Ge", "Si", "Si", "Si", "Ge", "Si", "Ge", "Ge", "Si", "Ge", "Si", "Si", "Si", "Ge", "Si", "Si", "Si", "Ge", "Si", "Ge", "Si", "Si", "Si", "Si", "Ge", "Ge", "Ge", "Ge", "Ge", "Si", "Si", "Si", "Ge", "Ge", "Si", "Ge", "Ge", "Si", "Ge", "Ge", "Ge", "Ge", "Si", "Si", "Si", "Si", "Ge", "Si", "Si", "Ge", "Ge", "Ge", "Si", "Si", "Si", "Ge", "Si", "Ge", "Ge", "Ge", "Ge", "Ge", "Si", "Ge", "Ge", "Ge", "Si", "Si", "Si", "Ge", "Ge", "Ge", "Si"], "positions_A": [[0.002, 0.005, 0.754], [1.943, 0.009, 2.132], [1.949, 1.948, 3.467], [0.036, 1.971, 4.834], [0.016, 7.74, 6.175], [1.962, 7.75, 7.638], [1.917, 1.97, 8.995], [0.032, 1.945, 10.379], [-0.008, 3.868, 0.749], [1.972, 3.866, 2.09], [1.929, 5.801, 3.435], [0.016, 5.777, 4.8], [0.04, 3.884, 6.198], [1.934, 3.875, 7.608], [1.969, 5.779, 8.989], [0.034, 5.808, 10.371], [3.876, 7.747, 0.726], [5.81, 7.728, 2.13], [5.801, 1.949, 3.491], [3.838, 1.943, 4.863], [3.856, 0.026, 6.205], [5.785, 0.004, 7.582], [5.834, 1.948, 9.018], [3.841, 1.974, 10.412], [3.884, 3.875, 0.709], [5.779, 3.895, 2.099], [5.823, 5.8, 3.469], [3.861, 5.808, 4.847], [3.836, 3.85, 6.226], [5.817, 3.872, 7.552], [5.775, 5.802, 9.011], [3.837, 5.777, 10.404], [0.017, 0.028, 11.787], [1.931, 0.002, 13.208], [1.943, 1.936, 14.552], [0.019, 1.943, 15.903], [0.015, 3.85, 11.798], [1.953, 3.876, 13.202], [1.907, 5.817, 14.539], [-0.011, 5.809, 15.897], [3.857, 7.719, 11.799], [5.818, 7.732, 13.161], [5.804, 1.946, 14.532], [3.853, 1.937, 15.911], [3.857, 3.905, 11.817], [5.795, 3.897, 13.145], [5.843, 5.807, 14.507], [3.885, 5.816, 15.88], [7.72, 0.002, 17.292], [1.935, -0.005, 18.718], [1.955, 1.97, 20.117], [7.724, 1.936, 21.527], [0.025, 0.012, 22.93], [1.956, 0.03, 24.26], [1.968, 1.909, 25.658], [0.0, 1.935, 27.023], [0.019, 3.876, 17.301], [1.938, 3.88, 18.709], [1.96, 5.779, 20.135], [-0.002, 5.812, 21.565], [7.719, 3.861, 22.93], [1.954, 3.845, 24.261], [1.969, 5.844, 25.661], [7.746, 5.814, 27.08], [3.902, 0.023, 17.313], [5.813, 0.028, 18.727], [5.796, 1.907, 20.122], [3.899, 1.936, 21.503], [3.852, 0.012, 22.866], [5.797, 0.026, 24.266], [5.783, 1.964, 25.659], [3.876, 1.937, 27.02], [3.854, 3.855, 17.31], [5.81, 3.848, 18.74], [5.791, 5.847, 20.126], [3.878, 5.813, 21.544], [3.908, 3.862, 22.866], [5.796, 3.847, 24.266], [5.782, 5.781, 25.661], [3.879, 5.812, 27.071], [7.711, 0.017, 28.508], [1.962, 0.007, 29.872], [1.981, 1.963, 31.3], [7.721, 1.936, 32.663], [0.029, 3.858, 28.5], [1.96, 3.864, 29.877], [1.978, 5.783, 31.279], [0.004, 5.812, 32.683], [3.913, 0.013, 28.433], [5.784, 0.031, 29.906], [5.771, 1.917, 31.295], [3.904, 1.957, 32.712], [3.847, 3.862, 28.433], [5.791, 3.842, 29.89], [5.774, 5.834, 31.286], [3.874, 5.79, 32.716]]}, "run_times": ["r²SCAN+rVV10 relaxation of a strained layer in VASP, 2 runs (32 atoms): 928 to 1,024 s each on 16 vCPUs (AMD EPYC, Intel Xeon).", "r²SCAN and HSE06 levels of a strained layer in VASP, 2 runs (32 atoms): 1,454 to 2,187 s each on 16 vCPUs (AMD EPYC).", "r²SCAN levels of a strained layer, without and with spin–orbit coupling, in VASP, 2 runs (32 atoms): 518 to 698 s each on 16 vCPUs (AMD EPYC).", "r²SCAN relaxation of the superlattice in VASP (96 atoms): 607 s on 60 vCPUs (Intel Xeon)."]}